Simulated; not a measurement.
{"formula": "GaAlTe2", "space_group": "Pnma", "property": "band gap under pressure", "method": {"name": "r²SCAN+rVV10, from cells of slightly less and more volume with the shape and atoms relaxed, at 0 K", "program": "dft", "known_error": "In our tests of r²SCAN on nine mostly stiff crystals without moments, the gap's dE/d ln V was on average 1.0 eV from the measured one and its dE/dP 7 meV per GPa, though a soft crystal's error per GPa can be many times that."}, "notes": ["The slopes leave out spin–orbit coupling, which can change them.", "The remaining notes are on the crystal's structure and ground state.", "Without spin–orbit coupling, a narrow gap in r²SCAN+rVV10 of a compound of Sb, Te, Hg or Tl can be too wide as well as too narrow."], "caution": "Some of these results are doubtful; see the notes after them.", "structure": {"cell": {"a": 6.774, "b": 4.208, "c": 16.529}, "sites": [["Ga", "4c", 0.1402, 0.25, 0.0492], ["Al", "4c", 0.3081, 0.25, 0.8241], ["Te", "4c", 0.0763, 0.25, 0.4074], ["Te", "4c", 0.4202, 0.25, 0.6724]], "relaxed_in": "r²SCAN+rVV10", "starting_structure": "a calculated one from the Alexandria database"}, "values": {"gap_slope_with_pressure_meV_per_GPa": null, "gap_slope_with_log_volume_eV": null, "least_direct_gap_slope_with_log_volume_eV": null, "hydrostatic_bulk_modulus_GPa": 27.7}, "ground_state": {"method": "r²SCAN+rVV10", "program": "dft", "energy_above_hull_meV_per_atom": 94, "band_gap_eV": 1.15, "band_gap_with_spin_orbit_eV": 1.13, "magnetic_order": "none"}, "notes_on_the_results": {"notes": ["With 2% less and more volume (steps of 0.02 in ln V), and the shape and atoms relaxed, the pressure changes by +0.59 and −0.51 GPa, which is a bulk modulus of 27.7 GPa. Each 1% of volume changes a by 0.38%, b by 0.16% and c by 0.46%.", "The r²SCAN+rVV10 gap changes by −59 meV when squeezed and by +68 meV when stretched. Those make no single slope. The squeezed side alone gives a dE/d ln V of 2.94 eV and the stretched side 3.40, and neither counts as a result.", "The least direct gap changes by −70 meV when squeezed and by +80 meV when stretched. Those make no single slope. The squeezed side alone gives a dE/d ln V of 3.50 eV and the stretched side 4.02, and neither counts as a result.", "The remaining notes are on the crystal's structure and ground state.", "The crystal lies 94 meV per atom above another structure of this formula, one from our own calculations in space group Cm."]}, "run_times": {"this_property": ["r²SCAN+rVV10 relaxation in a fixed cell, 8 runs (16 atoms, 100 k-points): from 17 s (3 steps) to 51 s (4 steps) on 16 vCPUs (Intel Xeon), summing to 4.0 min.", "r²SCAN+rVV10 single point with band energies, 3 runs (16 atoms, 24 k-points, bands at 39 k-points): 13 to 23 s each on 16 vCPUs (Intel Xeon), summing to 51 s.", "Together these used 78 vCPU-minutes."]}}